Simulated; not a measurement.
{"formula": "Y3BS6", "space_group": "Cmc2_1", "property": "effective masses", "method": {"name": "r²SCAN without spin–orbit coupling or phonons, as the bare bands' conductivity masses, averaged over each edge's carriers at 300 K", "program": "The DFT code and BoltzTraP2 26.3.1", "known_error": "In our tests against HSE06 with spin–orbit coupling, r²SCAN's mean masses were 8% off for the electrons of 12 semiconductors and 13% off for the holes of nine, which were mostly too light."}, "notes": ["A carrier's mass is the harmonic mean over directions.", "The distance to the next band is the least at one k-point, among the states within 0.1 eV of the edge.", "Coordinates of k are in the reciprocal axes of the conventional cell.", "The remaining notes are on the crystal's structure and ground state.", "The gap in r²SCAN is typically 20 to 30% too narrow, by our tests."], "values": {"electron_mass_mₑ": 0.9, "electron_masses_by_direction_mₑ": {"along a": 0.44, "along b": 1.8, "along c": 2.1}, "electron_density_of_states_mass_mₑ": 1.7, "effective_density_of_conduction_states_at_300_K_per_cm3": 5.5e+19, "conduction_bottom_at": "near k = (0, 1, 0.17)", "distance_to_the_next_conduction_band_eV": 0.52, "hole_mass_mₑ": 1.7, "hole_masses_by_direction_mₑ": {"along c": 0.61, "along a": 12, "along b": 29}, "hole_density_of_states_mass_mₑ": 3.8, "effective_density_of_valence_states_at_300_K_per_cm3": 1.9e+20, "valence_top_at": "zone-boundary point k = (0, 1, 0)", "distance_to_the_next_valence_band_eV": 0.0}, "structure": {"cell": {"a": 10.594, "b": 13.019, "c": 6.249}, "sites": [["Y", "4a", 0, 0.101, 0], ["Y", "8b", 0.1829, 0.3983, 0.0941], ["B", "4a", 0, 0.3039, 0.6433], ["S", "4a", 0, 0.292, 0.3317], ["S", "4a", 0, 0.4454, 0.7577], ["S", "8b", 0.1484, 0.2426, 0.7783], ["S", "8b", 0.1623, 0.0304, 0.2979]], "relaxed_in": "r²SCAN", "starting_structure": "a calculated one from the Alexandria database"}, "ground_state": {"method": "r²SCAN", "program": "dft", "energy_above_hull_meV_per_atom": 49, "magnetic_order": "none"}, "run_times": {"this_property": ["r²SCAN single point with band energies, 6 runs (20 atoms, 24 k-points): from 12 s (bands at 27 k-points) to 62 s (bands at 320 k-points) on 16 vCPUs (AMD EPYC), summing to 3.9 min.", "r²SCAN single point with band energies (20 atoms, 24 k-points, bands at 1 k-point): 21 s on 4 vCPUs (AMD EPYC).", "BoltzTraP2, band interpolation and Boltzmann transport (20 atoms, 6 bands, 629 irreducible k-points): 14 s on 4 vCPUs (AMD EPYC).", "Together these used 65 vCPU-minutes."]}}